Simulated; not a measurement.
{"formula": "ZrTe6Cl6", "space_group": "Pbcm", "property": "electric field gradients and quadrupole couplings", "method": {"name": "r²SCAN+rVV10", "program": "dft", "known_error": "In our tests on 74 crystals, 83 quadrupole couplings of various elements lay typically 10% from the measured ones, and within 25% four times in five, though small ones can be far off."}, "notes": ["The gradients are for atoms at rest. Vzz is the tensor's principal value of largest size. A coupling is the size of eQVzz/h, for the isotope's tabulated quadrupole moment Q (Stone, IAEA, INDC(NDS)-0833, 2021). A site's number counts its element's sites in the structure's order.", "Spin–orbit coupling is left out, which can move the gradients at and beside Te. In our tests it moved some heavy elements' by next to nothing, and Bi's in Bi₂Se₃ by over half.", "The remaining notes are on the crystal's structure and ground state.", "The gap in r²SCAN+rVV10 is typically 20 to 30% too narrow, by our tests."], "values": {"sites": {"Zr": {"Vzz_1e21_V_per_m2": -4.66, "asymmetry": 0.23, "isotope": "91Zr", "quadrupole_coupling_size_MHz": 19.8, "highest_NQR_line_MHz": 5.88}, "Te1": {"Vzz_1e21_V_per_m2": -103, "asymmetry": 0.3}, "Te2": {"Vzz_1e21_V_per_m2": -101, "asymmetry": 0.11}, "Te3": {"Vzz_1e21_V_per_m2": -87.1, "asymmetry": 0.37}, "Te4": {"Vzz_1e21_V_per_m2": -29.8, "asymmetry": 0.12}, "Cl1": {"Vzz_1e21_V_per_m2": 3.39, "asymmetry": 0.12, "Vzz_axis": "towards a neighbouring Zr", "isotope": "35Cl", "quadrupole_coupling_size_MHz": 6.69, "highest_NQR_line_MHz": 3.36}, "Cl2": {"Vzz_1e21_V_per_m2": 4.25, "asymmetry": 0.34, "Vzz_axis": "towards a neighbouring Zr", "isotope": "35Cl", "quadrupole_coupling_size_MHz": 8.39, "highest_NQR_line_MHz": 4.28}, "Cl3": {"Vzz_1e21_V_per_m2": 7.17, "asymmetry": 0.61, "Vzz_axis": "at 17° to its shortest bond (to Zr)", "isotope": "35Cl", "quadrupole_coupling_size_MHz": 14.2, "highest_NQR_line_MHz": 7.51}, "Cl4": {"Vzz_1e21_V_per_m2": 5.34, "asymmetry": 0.77, "Vzz_axis": "towards a neighbouring Zr", "isotope": "35Cl", "quadrupole_coupling_size_MHz": 10.5, "highest_NQR_line_MHz": 5.76}}}, "structure": {"cell": {"a": 10.952, "b": 10.947, "c": 13.171}, "sites": [["Zr", "4d", 0.2372, 0.2017, 0.25], ["Te", "4c", 0.5167, 0.25, 0], ["Te", "4d", 0.2296, 0.7636, 0.25], ["Te", "8e", 0.1138, 0.6297, 0.5251], ["Te", "8e", 0.3203, 0.5988, 0.1011], ["Cl", "4d", 0.0668, 0.0566, 0.25], ["Cl", "4d", 0.4135, 0.3379, 0.25], ["Cl", "8e", 0.1428, 0.1695, 0.6173], ["Cl", "8e", 0.3426, 0.0739, 0.1187]], "relaxed_in": "r²SCAN+rVV10", "starting_structure": "a measured one from the Crystallography Open Database"}, "ground_state": {"method": "r²SCAN+rVV10", "program": "dft", "energy_above_hull_meV_per_atom": 0, "magnetic_order": "none"}, "notes_on_the_results": {"notes": ["By Löwdin's projections, Cl2's p orbital along the axis of Vzz holds 1.76 electrons, and the two across it 1.86 each on average; Cl3's p orbital along the axis of Vzz holds 1.73 electrons, and the two across it 1.87 each on average; Cl4's p orbital along the axis of Vzz holds 1.76 electrons, and the two across it 1.86 each on average. These counts move charge from anions to cations, so they compare only between sites with like neighbours, and to about 0.03 electron. In our tests an imbalance of under 0.2 electron followed the gradient poorly."]}, "run_times": {"this_property": ["r²SCAN+rVV10 single point with electric field gradients (52 atoms, 36 k-points): 95 s on 16 vCPUs (Intel Xeon).", "r²SCAN+rVV10 single point (52 atoms, 36 k-points): 3.0 min on 16 vCPUs (Intel Xeon).", "Together these used 73 vCPU-minutes."]}}